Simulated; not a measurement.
{"formula": "BiB3O6", "space_group": "C2", "property": "the elastic constants, and the bulk, shear and Young's moduli, in a hybrid", "method": {"name": "small strains in a hybrid, starting from the crystal as relaxed in r²SCAN0", "program": "dft", "run_in": "r²SCAN0", "as_run": ["The DFT code strained the relaxed crystal in r²SCAN0. Its stresses are corrected for a coarse k-mesh by runs of r²SCAN."], "by_quantity": ["bulk modulus: r²SCAN0, Hill's mean"], "in_general": "The crystal is strained slightly along each independent direction, in the hybrid that relaxed it and its own magnetic order. Each cell's atoms are relaxed on a coarse k-mesh, and r²SCAN's change of stress on a fine one corrects for that, except in a magnetic or correlated insulator, or where a strain nearly closes r²SCAN's gap. The moduli are Hill's means at 0 K. The DFT code relaxes the crystal and each strained cell's atoms, and gives the stresses. Our own scripts combine them and fit the constants."}, "notes": ["The DFT code strained the relaxed crystal in r²SCAN0. Its stresses are corrected for a coarse k-mesh by runs of r²SCAN."], "caution": "Some of these results are doubtful; see the notes after them.", "structure": {"cell": {"a": 7.045, "b": 5.063, "c": 6.505, "beta": 105.4}, "sites": [["Bi", "2a", 0, 0, 0], ["B", "2b", 0, 0.7182, 0.5], ["B", "4c", 0.2483, 0.5612, 0.3051], ["O", "4c", 0.0929, 0.8926, 0.6833], ["O", "4c", 0.1482, 0.5528, 0.4525], ["O", "4c", 0.2064, 0.7055, 0.1225]], "relaxed_in": "r²SCAN0", "starting_structure": "a measured one from the Crystallography Open Database"}, "values": {"bulk_modulus_in_GPa": 55, "shear_modulus_in_GPa": 34, "Young's_modulus_in_GPa": 85}, "notes_on_the_results": {"notes": ["Elastic constants in GPa (atoms relaxed under strains of about 1%, x along a and y in the plane of a and b): C₁₁ = 225, C₁₂ = 70.4, C₁₃ = 67.8, C₂₂ = 49.9, C₂₃ = 10.5, C₃₃ = 140, C₄₄ = 14.9, C₅₅ = 85.4, C₆₆ = 76.9, C₁₅ = −63.9, C₂₅ = 10.9, C₃₅ = −62.1, C₄₆ = −8.2.", "A polycrystal, by Hill's mean: bulk modulus 55.4 GPa, shear modulus 34.3 GPa, Young's modulus 85.3 GPa, Poisson's ratio 0.24. The crystal is so anisotropic that the mean is only a rough guide, since Reuss's and Voigt's bounds put the bulk modulus between 31.8 and 79.1 GPa and the shear modulus between 15.4 and 53.2 GPa.", "Held at the hybrid's lattice and not its own, and with its atoms relaxed, r²SCAN gives a bulk modulus of 53.6 GPa and a shear modulus of 31.3 GPa."]}, "run_times": {"this_calculation": ["r²SCAN relaxation in a fixed cell for the elastic constants, 9 runs (10 atoms, 192 k-points): from 9 s to 29 s (both of those: 6 steps) on 16 vCPUs (AMD EPYC), summing to 2.0 min.", "r²SCAN0 relaxation in a fixed cell for the elastic constants, 8 runs (10 atoms, 30 k-points): from 8 s to 34 s (both of those: 4 steps) on 16 vCPUs, summing to 2.2 min.", "r²SCAN single point for the elastic constants, 16 runs (10 atoms): from 4 s (30 k-points) to 15 s (192 k-points) on 4 vCPUs (AMD EPYC), summing to 2.0 min.", "Together these used 75 vCPU-minutes."]}}